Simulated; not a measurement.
{"formula": "CoPd3Cu", "space_group": "C2/m", "property": "magnetocrystalline anisotropy and orbital moments", "method": {"name": "r²SCAN with spin–orbit coupling, in the projected form, by second variation, summed by tetrahedra", "program": "dft", "known_error": "On 20 ferromagnetic metals in our tests, given their measured structures and orders, it had the measured easy direction for 16 and the anisotropy constant within a factor of two for 10, but another order can reverse its sign. r²SCAN has no unique form for spins that can tilt. On 60 random magnets with small cells, in the DFT code but with smearing, older PAW data and coarser k-meshes, the spin–orbit part in its multicollinear form, which we trust less, differed from the projected form's by a median of 21%, and had the other sign for 6. In the projected form, second variation came within 10% of self-consistent runs for 56 of the 58 of those that had both."}, "notes": ["The anisotropy field is 2K/M, the magnetic hardness is √(K/μ₀M²), and the bound on the energy product is for a coercivity as large as that field.", "The anisotropy is for 0 K, and includes the dipolar energy. We haven't tested the orbital moments against measurements.", "An element's sites are numbered as they come in the structure.", "The remaining notes are on the crystal's structure and ground state.", "r²SCAN puts the magnetic metals Cr, Fe and Co too low in energy beside many of their compounds, so one that has been made can seem unstable, most of all where that element is among its competing phases.", "r²SCAN can give a metal moments that are too large, or that the real one lacks, and can choose the wrong order."], "structure": {"cell": {"a": 16.679, "b": 2.786, "c": 5.964, "beta": 100.58}, "sites": [["Co", "4i", 0.1974, 0, 0.3902], ["Pd", "4i", 0.2087, 0, 0.8199], ["Pd", "4i", 0.3907, 0, 0.938], ["Pd", "4i", 0.4129, 0, 0.4608], ["Cu", "4i", -0.0015, 0, 0.2164]], "relaxed_in": "r²SCAN", "starting_structure": "a calculated one from the Alexandria database"}, "values": {"anisotropy_constant_MJ_per_m3": 0.43, "anisotropy_energy_meV_per_magnetic_atom": 0.18, "easy_axis": "[−0.42 0 1]", "hard_axis": "b", "direction_is_clear_of_the_k_point_error": true, "anisotropy_field_T": 2.2, "magnetic_hardness_parameter": 1.49, "bound_on_the_energy_product_kJ_per_m3": 48, "spin_magnetisation_T": 0.49, "orbital_moments_μB": {"spins along [−0.42 0 1]": {"Co": 0.093, "Pd1": 0.027, "Pd2": 0.022, "Pd3": 0.021}, "spins along [0.32 0 1]": {"Co": 0.073, "Pd1": 0.036, "Pd2": 0.02, "Pd3": 0.025}}}, "ground_state": {"method": "r²SCAN", "program": "dft", "energy_above_hull_meV_per_atom": 31, "magnetic_order": "ferromagnetic"}, "notes_on_the_results": {"notes": ["Spin–orbit coupling is added to the collinear state by second variation. In r²SCAN the spin moments within atomic spheres are Co 2.30, Pd1 0.28, Pd2 0.16, Pd3 0.21, Cu 0.03 μB.", "The easiest direction is [−0.42 0 1]. Spins along [0.32 0 1] cost 0.183 meV per magnetic atom more, and along b, the hardest, 0.278. The barrier between the first two is K = 0.43 MJ/m³, to within about 0.04 from the k-points and how they are summed.", "In meV per magnetic atom, the energy along [0.32 0 1] less that along [−0.42 0 1] is made of +0.189 from spin–orbit coupling in second variation with smearing, +0.017 from removing the smearing and −0.024 from the dipolar fields between the atoms (without a sample's shape). Half the change in each element's spin–orbit energy is Co +0.284, Pd −0.084, Cu −0.002. That splits what two elements cause together equally between them, and would add up to the first part if second order were exact.", "Orbital moments are means over a site's atoms, projected on orthogonalised (Löwdin) atomic orbitals, in second variation, and positive where parallel to the atom's spin.", "The dipolar part is summed over the spin density of the run without spin–orbit coupling. It leaves out each atom's field on itself, taking an atom to be all the points that lie nearest to it. With touching spheres as the atoms, it would be −0.023 meV per magnetic atom, in place of −0.024.", "In its projected form, r²SCAN sees the spin density only along the direction that is being tested, so a tilt of the spins away from that direction has no exchange field.", "The finest k-mesh has 3,240 points. The directions' energies are summed on it by tetrahedra, which have no smearing but converge more slowly with the k-mesh. The density, the spin and orbital moments and the elements' shares have a Gaussian smearing of 0.1 eV. The PAW data and the cutoff, of 561 eV, are the defaults of the DFT code."]}, "run_times": {"this_property": ["r²SCAN single point (10 atoms, 405 k-points, spin-polarised): 1.7 min on 8 vCPUs (Intel Xeon).", "NumPy and SciPy, dipolar sum over the spin density: 7 s on 8 vCPUs (Intel Xeon).", "r²SCAN single point with force-theorem magnetic anisotropy, continued from the converged state (10 atoms, 405 k-points, 3,240-point k-mesh for the non-self-consistent bands, spin-polarised): 12 min on 8 vCPUs (Intel Xeon).", "Together these used 1.9 vCPU-hours."]}}